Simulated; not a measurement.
{"formula": "KAuSe", "space_group": "Cmcm", "property": "point defect", "of": {"defect": "Sr on Au's site"}, "method": {"name": "r²SCAN+rVV10 supercell at one k-point, searched from several starting structures in PBEsol, corrected for its size, and set against HSE06's band edges", "program": "VASP 6.6.1, with our DFT code for the band edges and the permittivity, and pydefect 0.10.1 for the correction"}, "notes": ["Charges from +1 to −1 were calculated, in a supercell of 48 atoms whose images lie 12.3 Å apart. There, at one mean-value k-point, away from Γ, VASP relaxed nine defect structures with PBEsol, and then, with r²SCAN+rVV10, the best at each charge that the defect held. A relaxation stops, often at its first step in the second functional, once it is predicted to gain under 4 meV more in the first or 8 meV in the second, and that gain is counted. One that runs out of steps may have up to 50 meV left. The size correction (after Kumagai and Oba) uses a static permittivity of 5.5 to 10.7 by axis.", "Only the nearest neighbours are listed, so longer bonds may be left out.", "The remaining notes are on the crystal's structure and ground state.", "The gap in r²SCAN+rVV10 is typically 20 to 30% too narrow, by our tests.", "With spin–orbit coupling a gap in r²SCAN+rVV10 is usually too narrow, so it needn't be nearer the real one than the gap without."], "caution": "Some of these results are doubtful; see the notes after them.", "values": {"stable_charges": null, "transition_levels": null, "formation_energy_with_fermi_level_at_valence_band_top_eV": null, "formation_energy_with_fermi_level_in_mid_gap_eV": null}, "structure": {"cell": {"a": 6.413, "b": 8.099, "c": 6.593}, "sites": [["K", "4c", 0, 0.3641, 0.25], ["Au", "4a", 0, 0, 0], ["Se", "4c", 0, 0.7785, 0.25]], "relaxed_in": "r²SCAN+rVV10", "starting_structure": "a measured one from the Crystallography Open Database"}, "ground_state": {"method": "r²SCAN+rVV10", "program": "our DFT code", "energy_above_hull_meV_per_atom": 0, "magnetic_order": "none"}, "notes_on_the_results": {"notes": ["The band edges are HSE06's, by our DFT code, 2.7 eV apart. Aligned by the mean electrostatic potential, HSE06's valence-band top lies 0.38 eV below r²SCAN+rVV10's, and its conduction-band bottom 0.18 eV above r²SCAN+rVV10's, whose gap is 2.18 eV with the supercell's settings. These values leave out spin–orbit coupling, which narrows the ground state's gap by 0.12 eV. Unless it is said below, a deep level stays put while those edges move, so its depth changes by that edge's shift.", "The defect's levels aren't settled, since at a charge of −1 the whole cell rearranged. Started from the same rearrangement, the perfect supercell gains nothing that matters in PBEsol, so the rearrangement is the defect's own, and reaches too far for this cell.", "The study goes on without counting those runs of the defect, so none of the numbers below is settled. That leaves no calculated state at a charge of −1, though one there may be stable. It may lie far lower, so any formation energy below may be far too high, and any charge beyond those that were calculated is a guess. As the Fermi level rises through the gap, the defect's charge goes from +1 to 0. (+1/0) lies 2.40 eV above the valence-band top and 0.34 eV below the conduction-band bottom. At a charge of 0 the electron has a wide orbital made of the band's own states, so that electron's energy is counted from the conduction-band bottom, and moves with it from r²SCAN to HSE06.", "At a charge of +1, it has 4 Se at 2.88 to 3.11 Å, 2 Au at 3.40 Å and 2 K at 3.47 to 3.51 Å, where Au had 2 Se at 2.44 Å and 2 Au at 3.30 Å, and lies 1.1 Å off the site. At a charge of 0, with one unpaired electron, it has 4 Se at 2.90 to 3.11 Å, 2 Au at 3.38 Å and 1 K at 3.51 Å, where Au had 2 Se at 2.44 Å and 2 Au at 3.30 Å, and lies 1.0 Å off the site.", "Formation energy, not settled: 2.60 eV with the Fermi level in mid-gap (1.24 eV at the valence-band top and 3.64 eV at the conduction-band bottom), under the conditions of growth that favour the defect most, with chemical potentials, counted from the elements at 0 K, of −4.11 eV for Sr and 0.00 eV for Au, in equilibrium with elemental Au, solid K₃AuSe₂ from the Materials Project and solid SrSe from the Materials Project.", "At a charge of 0 the defect can capture a hole from the valence-band top, which frees 2.40 eV. Its luminescence isn't settled, since its levels aren't, so these numbers are only for information. The atoms then move, by 3.3 amu^½ Å in mass-weighted distance, and give 0.20 eV to phonons, so the emission peaks at 2.20 eV. Of that relaxation, 0.10 eV is the correction for the cell's size, mostly for the ions' polarisation beyond it. The motion and its forces are only those within the cell. By the forces that set off that motion, the phonons' mean energy is 16 meV, and so the Huang–Rhys factor is 13. That makes the band 0.13 eV wide at half its height in the cold, and 0.24 eV at 300 K. The two states' parabolas cross 6.2 eV up, which is the classical barrier to capture without light. Any error in HSE06's gap passes into these energies.", "At a charge of −1 at least one starting structure didn't settle, or rearranged the whole cell, and is left out.", "These further numbers aren't settled. A state at a charge of −1 isn't counted, since the whole cell rearranged. If it is counted, then by r²SCAN+rVV10's own states, at +1, 0 and −1, (+1/−1) lies 0.86 eV below the conduction-band bottom."], "on_the_method": {"known_error": "Twenty donors' levels were 0.15 eV from measured ones on average, but the seven deeper than 0.1 eV were 0.4 off and the worst 1.4; formation energies were 0.5 eV off for Schottky and Frenkel pairs, nearly all in halides, and a like calculation of neutral oxygen vacancies was 0.8 eV off."}}, "run_times": {"this_property": ["Our DFT code, r²SCAN single point, 2 runs (6 atoms): 7 s (60 k-points) and 9 s (216 k-points) on 4 vCPUs (AMD EPYC).", "Our DFT code, r²SCAN single point with band energies, 3 runs (6 atoms, 60 k-points): from 7 s (bands at 16 k-points) to 11 s (bands at 76 k-points) on 4 vCPUs (AMD EPYC), summing to 26 s.", "Our DFT code, HSE06 single point with band energies (6 atoms, 64 k-points, bands at 3 k-points): 45 s on 16 vCPUs (AMD EPYC).", "Our DFT code, r²SCAN single point with band energies (6 atoms, 180 k-points, bands at 4 k-points): 11 s on 4 vCPUs (AMD EPYC).", "Our DFT code, r²SCAN DFPT Γ-point phonons, permittivity and Born charges with their ground state (6 atoms, 108 k-points, further k-points of its own for the field's response): 31 s on 16 vCPUs (AMD EPYC).", "pydefect, finite-size charge corrections, 11 runs: 2 s each on 4 vCPUs (Intel Xeon), summing to 22 s.", "Its runs, timed or not, include those on the perfect crystal, and any on an element, but not those behind its hull of competing phases."]}}